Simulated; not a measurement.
{"material": "Yb on GaAs(110)", "family": "semiconductors under one contact", "design": {"semiconductor": "GaAs", "face": "(110)", "contact": "Yb"}, "name": "Yb on GaAs(110)", "semiconductor": "GaAs", "semiconductor_face": "(110)", "contact": "Yb", "contact_structure": "fcc", "contact_space_group": "Fm-3m", "spin": "none, so any magnetic order is left out", "terminating_element": null, "segregated_element": null, "method": "Periodic cells of alternating semiconductor and contact, each with two interfaces and its own orientation of the contact, which takes the strain. The learned potential PET-MAD chose each cell's endings and arrangement. The DFT code then relaxed all but the semiconductor's middle in r²SCAN (PAW, 480 eV). A barrier joins r²SCAN's Fermi level to the bulk's HSE06 band edges through the electrostatic potential in that middle, with spin–orbit coupling in the valence edge. It and the interface energy are means of the cell's two interfaces. The interface energy is against the bulk semiconductor and the strained contact, whose strain energy is the learned potential's, at the chemical potentials given, and against the pure element for any added atoms. A relaxation has settled once its forces are under 0.12 eV/Å and the next step promises under 0.03 eV, or once they are under 0.35 eV/Å and two steps have gained under 0.03 eV.", "check_against_measurements": {"summary": "The calculated electron barriers were compared with 84 published values, for cleanly laid metals and a few silicides on 16 semiconductors, and their difference between two semiconductors under one contact was 0.42 eV off (root mean square), or 0.38 eV without two partly finished cases. Diamond, SiC, GaN and ZnO were then set aside, as their barriers had been 0.6 to 1.2 eV off in separate checks of changing the contact, and on the other eleven it was 0.30 eV off, against 0.58 eV for predicting none, with barriers that were 0.16 eV too low on average, and nearly 0.4 eV on ZnS, ZnTe and CdTe. The difference between two contacts on one III–V crystal was worse than predicting none, and so was that between two nitrides or other such compounds on Si or Ge. On Ge, counting a later comparison, six of the seven contacts that were calculated under 0.35 eV measure 0.49 to 0.60. The ordered alloys, InAs, GaSb, AlSb, AlP, BP, BAs, BeTe, CdSe, the polar faces of CdS, compound contacts on any of these but Si and Ge, hole barriers, interface energies and the effect of changing the face are unchecked.", "properties": {"electron barrier": {"bar": "missed, with an error in a change of 0.42 eV, against a bar of 0.40 and 1.50 for predicting no change, once two partly finished cases are counted", "least_change_taken_as_resolved": "0.45 eV"}}, "failed": {"a barrier's change between two contacts on one III–V crystal": "an error in a change of 0.22 eV, against a bar of 0.40 and 0.17 for predicting no change", "a barrier's change between two nitrides or other such compounds on Si or Ge": "an error in a change of 0.36 eV, against a bar of 0.40 and 0.26 for predicting no change"}}, "electron_barrier_eV": 0.41, "hole_barrier_eV": 0.82, "hse06_band_gap_eV": 1.23, "values_are": "means over the cells", "cells_without_a_result": 0, "barrier_standard_error_eV": 0.1, "barrier_standard_error_is": "from the 0.14 eV by which such a contact's cells usually scatter", "chemical_potentials_against_the_elements_eV": {"Ga": -0.45, "As": -0.45, "Yb": 0.0}, "cells": [{"contact_face": "(110)", "contact_strains_percent": [-5.6, -5.6], "area_angstrom2": 68.2, "formula": "As41Ga35Yb30", "electron_barrier_eV": 0.4, "hole_barrier_eV": 0.82, "rough_electron_barriers_at_the_semiconductors_upper_and_lower_faces_from_the_field_in_its_middle_eV": [0.46, 0.35], "depth_of_the_deepest_atom_whose_bonding_differs_from_the_bulks_angstrom": 4.0, "k_mesh": [4, 4, 1], "largest_force_eV_per_angstrom": 0.041, "relaxation_settled": true, "thickest_mixed_layer_angstrom": 6.9, "contact_atoms": 30, "contact_atoms_over_3.6_angstrom_from_the_semiconductors": 4, "structure_from_the_learned_potential": {"lattice_angstrom": [[4.01, 5.671, 0.0], [-8.019, 5.671, 0.0], [-0.534, 2.707, 42.143]], "species": ["Yb", "Yb", "As", "As", "Yb", "Yb", "As", "As", "Yb", "Yb", "Yb", "Ga", "Yb", "As", "Yb", "As", "Ga", "Ga", "As", "Ga", "Ga", "Ga", "Ga", "As", "As", "As", "Ga", "As", "Ga", "As", "Ga", "As", "Ga", "As", "Ga", "As", "Ga", "As", "Ga", "As", "Ga", "As", "Ga", "As", "Ga", "As", "Ga", "As", "Ga", "As", "Ga", "As", "Ga", "As", "Ga", "As", "Ga", "As", "Ga", "As", "Ga", "As", "Ga", "As", "Ga", "As", "Ga", "As", "As", "As", "Ga", "Ga", "Ga", "As", "Ga", "Ga", "Yb", "As", "Yb", "Ga", "As", "Yb", "Yb", "Ga", "As", "As", "Yb", "Yb", "Yb", "Yb", "As", "As", "Yb", "As", "Yb", "Yb", "Yb", "Yb", "Yb", "Yb", "Yb", "Yb", "Yb", "Yb", "Yb", "Yb"], "cartesian_positions_angstrom": [[1.761, 7.273, -17.112], [-2.074, 7.981, -16.303], [-4.522, 6.824, -15.141], [-0.383, 5.482, -16.09], [1.816, 3.629, -14.994], [-2.654, 4.488, -14.462], [-0.766, 1.64, -14.508], [-1.14, 8.908, -13.582], [0.505, 6.506, -13.282], [-6.672, 5.664, -13.133], [-3.524, 7.688, -12.454], [2.365, 4.135, -11.844], [-0.332, 2.844, -11.83], [-1.853, 5.394, -11.524], [-4.2, 3.558, -10.815], [-5.817, 7.119, -10.362], [-4.139, 11.136, -10.206], [0.498, 5.211, -10.224], [1.889, 7.179, -10.04], [-3.209, 6.391, -9.508], [-6.002, 8.415, -8.098], [-2.199, 8.351, -8.131], [-2.043, 2.855, -7.977], [-4.023, 4.337, -8.046], [0.02, 4.181, -8.044], [-4.051, 9.952, -8.046], [-4.01, 5.671, -6.015], [-2.005, 7.088, -6.015], [0.0, 0.0, -6.015], [-6.015, 7.088, -6.015], [0.0, 5.671, -6.015], [-2.005, 1.418, -6.015], [-2.005, 8.506, -4.01], [-4.01, 4.253, -4.01], [2.005, 2.835, -4.01], [-4.01, 9.924, -4.01], [-2.005, 2.835, -4.01], [0.0, 4.253, -4.01], [-4.01, 5.671, -2.005], [-2.005, 7.088, -2.005], [0.0, 0.0, -2.005], [-6.015, 7.088, -2.005], [0.0, 5.671, -2.005], [-2.005, 1.418, -2.005], [-2.005, 8.506, 0.0], [-4.01, 4.253, 0.0], [2.005, 2.835, 0.0], [-4.01, 9.924, 0.0], [-2.005, 2.835, 0.0], [0.0, 4.253, 0.0], [-4.01, 5.671, 2.005], [-2.005, 7.088, 2.005], [0.0, 0.0, 2.005], [-6.015, 7.088, 2.005], [0.0, 5.671, 2.005], [-2.005, 1.418, 2.005], [-2.005, 8.506, 4.01], [-4.01, 4.253, 4.01], [2.005, 2.835, 4.01], [-4.01, 9.924, 4.01], [-2.005, 2.835, 4.01], [0.0, 4.253, 4.01], [-4.01, 5.671, 6.015], [-2.005, 7.088, 6.015], [0.0, 0.0, 6.015], [-6.015, 7.088, 6.015], [0.0, 5.671, 6.015], [-2.005, 1.418, 6.015], [-4.165, 4.429, 8.069], [-3.994, 10.061, 8.124], [-2.08, 8.526, 8.052], [-2.3, 2.798, 8.056], [-5.761, 8.426, 8.055], [0.091, 4.162, 8.335], [0.547, 6.523, 9.434], [-4.893, 6.493, 9.546], [-0.17, 1.266, 9.68], [-1.84, 7.126, 10.141], [-3.743, 3.809, 11.026], [-6.128, 5.578, 11.515], [1.62, 6.802, 11.778], [-0.24, 4.475, 11.797], [-3.522, 8.338, 12.245], [-4.31, 11.403, 12.788], [-6.538, 7.912, 12.768], [-2.465, 4.492, 13.94], [-0.08, 7.53, 14.181], [-5.399, 5.575, 14.43], [-0.7, 2.167, 15.052], [-5.374, 9.557, 15.223], [-2.616, 8.54, 15.248], [1.074, 6.122, 16.65], [-2.104, 5.884, 16.613], [-6.362, 7.108, 16.918], [3.533, 5.782, 18.54], [-1.426, 9.777, 17.691], [0.298, 3.71, 18.465], [-4.446, 7.567, 19.314], [-6.049, 10.08, 21.802], [0.453, 7.363, 19.578], [-8.408, 7.494, 22.129], [-2.28, 4.973, 21.047], [-4.185, 7.513, 23.724], [0.63, 3.188, 25.369], [-2.029, 10.033, 21.606], [-0.208, 6.951, 23.469]]}, "structure_relaxed_in_r2scan": {"lattice_angstrom": [[4.01, 5.671, 0.0], [-8.019, 5.671, 0.0], [-0.568, 2.611, 40.472]], "species": ["Yb", "Yb", "As", "As", "Yb", "Yb", "As", "As", "Yb", "Yb", "Yb", "Ga", "Yb", "As", "Yb", "As", "Ga", "Ga", "As", "Ga", "Ga", "Ga", "Ga", "As", "As", "As", "Ga", "As", "Ga", "As", "Ga", "As", "Ga", "As", "Ga", "As", "Ga", "As", "Ga", "As", "Ga", "As", "Ga", "As", "Ga", "As", "Ga", "As", "Ga", "As", "Ga", "As", "Ga", "As", "Ga", "As", "Ga", "As", "Ga", "As", "Ga", "As", "Ga", "As", "Ga", "As", "Ga", "As", "As", "As", "Ga", "Ga", "Ga", "As", "Ga", "Ga", "Yb", "As", "Yb", "Ga", "As", "Yb", "Yb", "Ga", "As", "As", "Yb", "Yb", "Yb", "Yb", "As", "As", "Yb", "As", "Yb", "Yb", "Yb", "Yb", "Yb", "Yb", "Yb", "Yb", "Yb", "Yb", "Yb", "Yb"], "cartesian_positions_angstrom": [[1.68, 7.121, -16.704], [-2.122, 7.918, -15.813], [-4.575, 6.638, -14.917], [-0.468, 5.527, -15.603], [1.723, 3.467, -14.93], [-2.672, 4.331, -14.194], [-0.821, 1.602, -14.188], [-1.169, 8.884, -13.257], [0.479, 6.459, -12.97], [-6.686, 5.628, -12.8], [-3.484, 7.538, -12.363], [2.388, 3.94, -11.898], [-0.334, 2.711, -11.588], [-1.818, 5.249, -11.532], [-4.143, 3.714, -10.688], [-5.685, 7.146, -10.396], [-4.295, 11.198, -10.252], [0.565, 5.078, -10.178], [1.646, 7.215, -10.052], [-3.1, 6.481, -9.571], [-5.932, 8.377, -8.119], [-2.087, 8.412, -8.173], [-2.083, 2.851, -7.985], [-3.97, 4.427, -8.05], [0.038, 4.111, -8.008], [-4.036, 9.977, -8.075], [-4.01, 5.671, -6.015], [-2.005, 7.088, -6.015], [0.0, 0.0, -6.015], [-6.015, 7.088, -6.015], [0.0, 5.671, -6.015], [-2.005, 1.418, -6.015], [-2.005, 8.506, -4.01], [-4.01, 4.253, -4.01], [2.005, 2.835, -4.01], [-4.01, 9.924, -4.01], [-2.005, 2.835, -4.01], [0.0, 4.253, -4.01], [-4.01, 5.671, -2.005], [-2.005, 7.088, -2.005], [0.0, 0.0, -2.005], [-6.015, 7.088, -2.005], [0.0, 5.671, -2.005], [-2.005, 1.418, -2.005], [-2.005, 8.506, 0.0], [-4.01, 4.253, 0.0], [2.005, 2.835, 0.0], [-4.01, 9.924, 0.0], [-2.005, 2.835, 0.0], [0.0, 4.253, 0.0], [-4.01, 5.671, 2.005], [-2.005, 7.088, 2.005], [0.0, 0.0, 2.005], [-6.015, 7.088, 2.005], [0.0, 5.671, 2.005], [-2.005, 1.418, 2.005], [-2.005, 8.506, 4.01], [-4.01, 4.253, 4.01], [2.005, 2.835, 4.01], [-4.01, 9.924, 4.01], [-2.005, 2.835, 4.01], [0.0, 4.253, 4.01], [-4.01, 5.671, 6.015], [-2.005, 7.088, 6.015], [0.0, 0.0, 6.015], [-6.015, 7.088, 6.015], [0.0, 5.671, 6.015], [-2.005, 1.418, 6.015], [-4.097, 4.403, 8.076], [-4.012, 10.084, 8.146], [-2.063, 8.548, 8.089], [-2.186, 2.777, 8.101], [-5.776, 8.401, 8.096], [0.091, 4.105, 8.421], [0.646, 6.543, 9.49], [-4.955, 6.436, 9.536], [-0.125, 1.211, 9.785], [-1.734, 7.169, 10.193], [-3.665, 3.846, 10.975], [-6.081, 5.442, 11.47], [1.728, 6.832, 11.818], [-0.117, 4.51, 11.714], [-3.441, 8.345, 12.178], [-4.264, 11.288, 12.763], [-6.477, 7.891, 12.698], [-2.413, 4.478, 13.72], [0.025, 7.644, 14.065], [-5.365, 5.528, 14.267], [-0.665, 2.112, 14.827], [-5.26, 9.398, 15.072], [-2.501, 8.524, 15.081], [1.15, 6.0, 16.236], [-2.012, 5.836, 16.243], [-6.387, 7.119, 16.641], [3.465, 5.913, 18.156], [-1.585, 9.992, 17.424], [0.531, 3.764, 18.099], [-4.444, 7.726, 18.905], [-6.036, 10.382, 21.484], [0.452, 7.378, 18.831], [-8.391, 7.701, 21.241], [-2.424, 4.878, 20.122], [-4.378, 7.537, 22.899], [0.372, 2.872, 24.36], [-2.102, 10.223, 20.996], [-0.616, 6.925, 22.377]]}}, {"contact_face": "(111)", "contact_strains_percent": [3.2, -5.9], "area_angstrom2": 113.7, "formula": "As65Ga59Yb51", "electron_barrier_eV": 0.41, "hole_barrier_eV": 0.82, "rough_electron_barriers_at_the_semiconductors_upper_and_lower_faces_from_the_field_in_its_middle_eV": [0.25, 0.57], "depth_of_the_deepest_atom_whose_bonding_differs_from_the_bulks_angstrom": 4.1, "k_mesh": [4, 2, 1], "largest_force_eV_per_angstrom": 0.093, "relaxation_settled": false, "thickest_mixed_layer_angstrom": 6.1, "contact_atoms": 51, "contact_atoms_over_3.6_angstrom_from_the_semiconductors": 10, "structure_from_the_learned_potential": {"lattice_angstrom": [[-8.019, 5.671, 0.0], [-4.01, -11.341, 0.0], [2.77, -3.6, 42.325]], "species": ["As", "As", "As", "Ga", "Ga", "As", "Yb", "Yb", "Yb", "Yb", "Yb", "Yb", "Yb", "As", "As", "Ga", "As", "Yb", "Yb", "As", "Ga", "As", "Ga", "As", "Ga", "Yb", "Ga", "Yb", "Ga", "Ga", "As", "Ga", "Ga", "As", "As", "As", "As", "Ga", "Ga", "As", "Ga", "As", "Ga", "As", "Ga", "As", "Ga", "As", "Ga", "As", "Ga", "As", "Ga", "As", "Ga", "As", "Ga", "As", "Ga", "As", "Ga", "As", "Ga", "As", "Ga", "As", "Ga", "As", "Ga", "As", "Ga", "As", "Ga", "As", "Ga", "As", "Ga", "As", "Ga", "As", "Ga", "As", "Ga", "As", "Ga", "As", "Ga", "As", "Ga", "As", "Ga", "As", "Ga", "As", "Ga", "As", "Ga", "As", "Ga", "As", "Ga", "As", "Ga", "As", "Ga", "As", "Ga", "As", "As", "As", "As", "As", "Ga", "Ga", "Ga", "Ga", "Ga", "As", "Ga", "Yb", "Ga", "As", "As", "Ga", "As", "Ga", "Yb", "Yb", "As", "As", "Yb", "Yb", "Ga", "Yb", "Yb", "Yb", "Yb", "Yb", "Ga", "As", "As", "Ga", "As", "As", "As", "Yb", "Yb", "Yb", "Yb", "Yb", "Yb", "Yb", "Yb", "Yb", "Yb", "Yb", "Yb", "Yb", "Yb", "Yb", "Yb", "Yb", "Yb", "Yb", "Yb", "Yb", "Yb", "Yb", "Yb", "Yb", "Yb", "Yb", "Yb", "Yb", "Yb"], "cartesian_positions_angstrom": [[-8.505, 1.94, -15.656], [-8.151, -2.169, -16.923], [-4.335, 3.872, -14.041], [-3.972, -8.843, -14.26], [-4.4, -5.165, -16.262], [-3.722, -0.382, -15.35], [-9.956, -5.109, -12.959], [-5.497, -6.19, -13.52], [-2.54, -2.98, -13.523], [-9.51, -0.906, -14.291], [-2.535, 0.874, -12.781], [-5.908, -2.425, -14.781], [-6.613, 1.97, -13.102], [-3.059, -5.395, -11.894], [-8.365, 4.399, -12.313], [-4.646, -1.45, -11.846], [-7.113, -1.008, -12.478], [-3.751, -8.107, -10.994], [-7.993, -7.338, -10.804], [-9.917, -4.532, -10.076], [-3.663, -3.378, -10.345], [-2.046, 1.57, -9.995], [-5.304, -5.479, -10.001], [-5.973, 1.866, -10.176], [-0.117, -0.108, -10.112], [-8.676, 0.622, -10.167], [-4.193, 0.211, -10.02], [-7.365, -3.215, -10.621], [-2.132, -2.862, -8.193], [-9.941, -2.91, -8.076], [-4.02, -6.996, -8.151], [-6.019, -8.443, -7.898], [-5.966, 2.936, -7.985], [-8.089, 4.226, -8.048], [-7.952, -6.978, -7.969], [-3.999, -1.271, -8.018], [-7.938, -1.457, -8.155], [-5.817, -2.898, -8.018], [-4.01, 0.0, -6.015], [-6.015, -4.253, -6.015], [-8.019, -5.671, -6.015], [-6.015, 1.418, -6.015], [-4.01, -11.341, -6.015], [-2.005, -4.253, -6.015], [-4.01, -5.671, -6.015], [-2.005, 1.418, -6.015], [-8.019, 0.0, -6.015], [-10.024, -4.253, -6.015], [-6.015, -8.506, -4.01], [-4.01, -1.418, -4.01], [-6.015, -2.835, -4.01], [-8.019, -7.088, -4.01], [-10.024, -2.835, -4.01], [-8.019, 4.253, -4.01], [-2.005, -2.835, -4.01], [-4.01, -7.088, -4.01], [-6.015, 2.835, -4.01], [-8.019, -1.418, -4.01], [-4.01, -5.671, -2.005], [-2.005, 1.418, -2.005], [-4.01, 0.0, -2.005], [-6.015, -4.253, -2.005], [-8.019, 0.0, -2.005], [-10.024, -4.253, -2.005], [0.0, 0.0, -2.005], [-2.005, -4.253, -2.005], [-8.019, -5.671, -2.005], [-6.015, 1.418, -2.005], [-2.005, -2.835, 0.0], [-4.01, -7.088, 0.0], [-6.015, -8.506, 0.0], [-4.01, -1.418, 0.0], [-6.015, 2.835, 0.0], [-8.019, -1.418, 0.0], [-10.024, -2.835, 0.0], [-8.019, 4.253, 0.0], [-6.015, -2.835, 0.0], [-8.019, -7.088, 0.0], [0.0, 0.0, 2.005], [-2.005, -4.253, 2.005], [-4.01, -5.671, 2.005], [-6.015, -9.924, 2.005], [-8.019, -5.671, 2.005], [-6.015, 1.418, 2.005], [-8.019, 0.0, 2.005], [-10.024, -4.253, 2.005], [-4.01, 0.0, 2.005], [-6.015, -4.253, 2.005], [-10.024, -2.835, 4.01], [-8.019, 4.253, 4.01], [-2.005, -2.835, 4.01], [-4.01, -7.088, 4.01], [-6.015, -2.835, 4.01], [-8.019, -7.088, 4.01], [-6.015, 2.835, 4.01], [-8.019, -1.418, 4.01], [-6.015, -8.506, 4.01], [-4.01, -1.418, 4.01], [-8.019, 0.0, 6.015], [-10.024, -4.253, 6.015], [0.0, 0.0, 6.015], [-2.005, -4.253, 6.015], [-4.01, 0.0, 6.015], [-6.015, -4.253, 6.015], [-8.019, -5.671, 6.015], [-6.015, 1.418, 6.015], [-4.01, -5.671, 6.015], [-2.005, 1.418, 6.015], [-7.968, -1.345, 8.043], [-4.01, -1.252, 8.146], [-8.119, 4.301, 8.006], [-3.962, -6.989, 8.109], [-10.034, -2.823, 8.063], [-2.101, -2.787, 8.002], [-6.247, 2.68, 8.109], [-5.952, -2.789, 7.989], [-5.752, -8.706, 8.125], [-8.04, -7.307, 8.186], [-7.436, 0.745, 9.399], [-3.924, 1.453, 10.106], [-4.507, -10.798, 9.468], [-10.185, -4.244, 10.15], [-1.774, -4.06, 10.162], [-3.853, -5.599, 10.288], [-6.069, -4.248, 10.026], [-8.123, -5.911, 10.294], [-8.072, -2.2, 10.984], [-4.084, -2.149, 11.021], [-6.182, 0.115, 11.379], [-1.592, 0.038, 11.653], [-7.499, 3.091, 11.674], [-4.577, -8.342, 11.156], [-8.491, -7.416, 12.378], [-10.45, -4.594, 13.39], [-2.273, -5.246, 13.07], [-5.988, -5.436, 12.818], [-6.361, -0.41, 14.118], [-2.287, -1.216, 14.106], [-8.174, 4.103, 16.293], [-8.793, -2.052, 13.847], [-4.516, -3.118, 13.979], [-6.78, -9.247, 13.458], [-4.543, -7.982, 14.17], [-8.23, 2.147, 14.594], [-8.14, -5.9, 14.803], [-5.374, -10.04, 16.319], [-9.723, -5.511, 17.468], [-5.892, -6.619, 16.64], [-8.848, 4.546, 19.219], [-5.257, 2.783, 15.222], [-3.102, -3.734, 16.571], [-7.708, 1.199, 17.59], [-4.565, -0.69, 17.778], [-10.278, -1.78, 16.421], [-6.96, -3.296, 15.799], [-0.943, 0.709, 22.762], [-4.308, 2.683, 19.546], [-4.005, -8.55, 19.634], [-8.006, 2.785, 22.36], [-4.623, 1.832, 23.371], [-2.734, -4.965, 20.147], [-7.467, -0.894, 21.0], [-3.853, -1.561, 21.608], [-9.423, -5.462, 21.466], [-6.319, -4.122, 19.458], [0.245, -1.249, 26.197], [-5.561, 1.529, 27.08], [-1.303, 2.606, 26.025], [-7.846, -0.202, 25.006], [-3.118, -0.758, 25.626], [-2.384, -7.778, 23.198], [-6.594, -3.306, 24.121], [-2.957, -4.165, 24.34], [-4.485, 5.198, 25.197], [-5.911, -6.737, 22.452]]}, "structure_relaxed_in_r2scan": {"lattice_angstrom": [[-8.019, 5.671, 0.0], [-4.01, -11.341, 0.0], [2.62, -3.674, 40.698]], "species": ["As", "As", "As", "Ga", "Ga", "As", "Yb", "Yb", "Yb", "Yb", "Yb", "Yb", "Yb", "As", "As", "Ga", "As", "Yb", "Yb", "As", "Ga", "As", "Ga", "As", "Ga", "Yb", "Ga", "Yb", "Ga", "Ga", "As", "Ga", "Ga", "As", "As", "As", "As", "Ga", "Ga", "As", "Ga", "As", "Ga", "As", "Ga", "As", "Ga", "As", "Ga", "As", "Ga", "As", "Ga", "As", "Ga", "As", "Ga", "As", "Ga", "As", "Ga", "As", "Ga", "As", "Ga", "As", "Ga", "As", "Ga", "As", "Ga", "As", "Ga", "As", "Ga", "As", "Ga", "As", "Ga", "As", "Ga", "As", "Ga", "As", "Ga", "As", "Ga", "As", "Ga", "As", "Ga", "As", "Ga", "As", "Ga", "As", "Ga", "As", "Ga", "As", "Ga", "As", "Ga", "As", "Ga", "As", "Ga", "As", "As", "As", "As", "As", "Ga", "Ga", "Ga", "Ga", "Ga", "As", "Ga", "Yb", "Ga", "As", "As", "Ga", "As", "Ga", "Yb", "Yb", "As", "As", "Yb", "Yb", "Ga", "Yb", "Yb", "Yb", "Yb", "Yb", "Ga", "As", "As", "Ga", "As", "As", "As", "Yb", "Yb", "Yb", "Yb", "Yb", "Yb", "Yb", "Yb", "Yb", "Yb", "Yb", "Yb", "Yb", "Yb", "Yb", "Yb", "Yb", "Yb", "Yb", "Yb", "Yb", "Yb", "Yb", "Yb", "Yb", "Yb", "Yb", "Yb", "Yb", "Yb"], "cartesian_positions_angstrom": [[-8.391, 2.137, -15.308], [-8.119, -2.17, -16.304], [-4.259, 3.922, -13.731], [-4.067, -8.982, -13.889], [-3.742, -5.036, -15.622], [-3.705, 0.091, -15.66], [-10.17, -5.305, -12.715], [-5.334, -6.198, -13.356], [-2.477, -3.152, -13.261], [-9.432, -0.934, -13.887], [-2.633, 0.741, -12.786], [-5.715, -2.201, -14.537], [-6.626, 2.06, -12.908], [-2.993, -5.533, -11.677], [-8.448, 4.317, -12.25], [-4.527, -1.524, -11.9], [-7.066, -0.958, -12.299], [-3.8, -8.202, -10.844], [-7.873, -7.47, -10.723], [-9.883, -4.497, -10.061], [-3.716, -3.428, -10.286], [-2.063, 1.536, -10.025], [-5.273, -5.585, -10.1], [-5.928, 1.854, -10.144], [-0.122, -0.121, -10.099], [-8.557, 0.584, -10.161], [-4.192, 0.119, -10.049], [-7.298, -3.203, -10.57], [-2.12, -2.932, -8.212], [-9.977, -2.906, -8.066], [-4.051, -7.026, -8.133], [-6.045, -8.459, -7.916], [-5.967, 2.949, -7.98], [-8.098, 4.22, -8.036], [-7.97, -6.957, -8.001], [-3.978, -1.285, -8.003], [-7.99, -1.452, -8.16], [-5.845, -2.844, -7.979], [-4.01, 0.0, -6.015], [-6.015, -4.253, -6.015], [-8.019, -5.671, -6.015], [-6.015, 1.418, -6.015], [-4.01, -11.341, -6.015], [-2.005, -4.253, -6.015], [-4.01, -5.671, -6.015], [-2.005, 1.418, -6.015], [-8.019, 0.0, -6.015], [-10.024, -4.253, -6.015], [-6.015, -8.506, -4.01], [-4.01, -1.418, -4.01], [-6.015, -2.835, -4.01], [-8.019, -7.088, -4.01], [-10.024, -2.835, -4.01], [-8.019, 4.253, -4.01], [-2.005, -2.835, -4.01], [-4.01, -7.088, -4.01], [-6.015, 2.835, -4.01], [-8.019, -1.418, -4.01], [-4.01, -5.671, -2.005], [-2.005, 1.418, -2.005], [-4.01, 0.0, -2.005], [-6.015, -4.253, -2.005], [-8.019, 0.0, -2.005], [-10.024, -4.253, -2.005], [0.0, 0.0, -2.005], [-2.005, -4.253, -2.005], [-8.019, -5.671, -2.005], [-6.015, 1.418, -2.005], [-2.005, -2.835, 0.0], [-4.01, -7.088, 0.0], [-6.015, -8.506, 0.0], [-4.01, -1.418, 0.0], [-6.015, 2.835, 0.0], [-8.019, -1.418, 0.0], [-10.024, -2.835, 0.0], [-8.019, 4.253, 0.0], [-6.015, -2.835, 0.0], [-8.019, -7.088, 0.0], [0.0, 0.0, 2.005], [-2.005, -4.253, 2.005], [-4.01, -5.671, 2.005], [-6.015, -9.924, 2.005], [-8.019, -5.671, 2.005], [-6.015, 1.418, 2.005], [-8.019, 0.0, 2.005], [-10.024, -4.253, 2.005], [-4.01, 0.0, 2.005], [-6.015, -4.253, 2.005], [-10.024, -2.835, 4.01], [-8.019, 4.253, 4.01], [-2.005, -2.835, 4.01], [-4.01, -7.088, 4.01], [-6.015, -2.835, 4.01], [-8.019, -7.088, 4.01], [-6.015, 2.835, 4.01], [-8.019, -1.418, 4.01], [-6.015, -8.506, 4.01], [-4.01, -1.418, 4.01], [-8.019, 0.0, 6.015], [-10.024, -4.253, 6.015], [0.0, 0.0, 6.015], [-2.005, -4.253, 6.015], [-4.01, 0.0, 6.015], [-6.015, -4.253, 6.015], [-8.019, -5.671, 6.015], [-6.015, 1.418, 6.015], [-4.01, -5.671, 6.015], [-2.005, 1.418, 6.015], [-7.951, -1.325, 8.065], [-3.984, -1.226, 8.173], [-8.067, 4.273, 8.004], [-3.983, -7.007, 8.107], [-10.028, -2.81, 8.078], [-2.073, -2.789, 8.032], [-6.173, 2.671, 8.151], [-5.927, -2.772, 7.988], [-5.818, -8.717, 8.185], [-8.032, -7.274, 8.166], [-7.371, 0.751, 9.484], [-3.875, 1.48, 10.265], [-4.501, -10.866, 9.502], [-10.11, -4.243, 10.168], [-1.771, -4.08, 10.204], [-3.85, -5.642, 10.275], [-6.02, -4.201, 10.026], [-8.081, -5.879, 10.26], [-7.973, -2.223, 10.885], [-4.042, -2.172, 10.968], [-6.065, 0.032, 11.436], [-1.603, 0.011, 11.677], [-7.57, 2.924, 11.778], [-4.42, -8.446, 11.089], [-8.485, -7.384, 12.277], [-10.294, -4.646, 13.375], [-2.366, -5.347, 12.992], [-5.899, -5.569, 12.635], [-6.648, -0.374, 14.099], [-2.447, -1.114, 14.097], [-7.961, 4.306, 15.761], [-8.761, -2.14, 13.633], [-4.469, -3.189, 13.817], [-6.623, -9.174, 13.284], [-4.372, -7.868, 13.973], [-8.36, 2.029, 14.484], [-7.969, -6.029, 14.647], [-5.144, -9.908, 15.952], [-9.632, -5.682, 17.066], [-5.566, -6.494, 16.421], [-9.17, 4.689, 18.565], [-5.238, 2.738, 14.912], [-2.891, -3.652, 16.237], [-7.516, 1.722, 17.435], [-4.803, -0.794, 17.423], [-10.038, -1.718, 16.166], [-6.929, -3.447, 15.417], [-1.331, 0.771, 21.701], [-3.599, 2.498, 18.788], [-3.594, -8.682, 19.142], [-8.462, 2.78, 21.872], [-4.838, 1.797, 22.135], [-3.051, -4.922, 19.499], [-7.842, -0.75, 20.25], [-4.081, -1.616, 20.872], [-9.795, -5.992, 20.852], [-6.698, -4.04, 19.183], [0.256, -0.895, 24.884], [-5.811, 1.611, 25.578], [-1.659, 2.554, 24.922], [-8.016, -0.36, 23.883], [-3.099, -0.999, 24.47], [-2.54, -8.259, 22.597], [-6.64, -3.358, 23.171], [-3.227, -4.51, 23.084], [-4.406, 5.094, 24.227], [-5.904, -6.81, 21.605]]}}], "run_times": ["structure search with the learned potential PET-MAD, 3 runs (106 to 189 atoms): 428 to 601 s each on 16 vCPUs (AMD EPYC).", "r²SCAN relaxation (106 atoms): 3,039 s on 16 vCPUs (AMD EPYC).", "r²SCAN single point (106 atoms): 1,415 s on 16 vCPUs (AMD EPYC).", "r²SCAN relaxation (175 atoms): 4,882 s on 60 vCPUs (AMD EPYC).", "r²SCAN single point (175 atoms): 1,898 s on 60 vCPUs (AMD EPYC)."]}